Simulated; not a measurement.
{"material": "Gd on Cd₂SeTe(001)", "family": "semiconductors under one contact", "design": {"semiconductor": "Cd2SeTe", "face": "(001)", "contact": "Gd"}, "name": "Gd on Cd₂SeTe(001)", "semiconductor": "Cd2SeTe", "semiconductor_face": "(001)", "contact": "Gd", "contact_structure": "hcp", "contact_space_group": "P6_3/mmc", "spin": "none, so any magnetic order is left out", "terminating_element": null, "segregated_element": null, "method": "Periodic cells of alternating semiconductor and contact, each with two interfaces and its own orientation of the contact, which takes the strain. The learned potential PET-MAD chose each cell's endings and arrangement. Our DFT code then relaxed all but the semiconductor's middle in r²SCAN (PAW, 480 eV). A barrier joins r²SCAN's Fermi level to the bulk's HSE06 band edges through the electrostatic potential in that middle, with spin–orbit coupling in the valence edge. It and the interface energy are means of the cell's two interfaces. The interface energy is against the bulk semiconductor and the strained contact, whose strain energy is the learned potential's, at the chemical potentials given, which are in the middle of any range that is left free, and against the pure element for any added atoms. That with no reservoir has each cell at the potentials that favour it least, of those that the two crystals allow with the difference between the two mixed elements held as given. A relaxation has settled once its forces are under 0.12 eV/Å and the next step promises under 0.03 eV, or once they are under 0.35 eV/Å and two steps have gained under 0.03 eV.", "check_against_measurements": {"summary": "The calculated electron barriers were compared with 84 published values, for cleanly laid metals and a few silicides on 16 semiconductors, and their difference between two semiconductors under one contact was 0.42 eV off (root mean square), or 0.38 eV without two partly finished cases. Diamond, SiC, GaN and ZnO were then set aside, as their barriers had been 0.6 to 1.2 eV off in separate checks of changing the contact, and on the other eleven it was 0.30 eV off, against 0.58 eV for predicting none, with barriers that were 0.16 eV too low on average, and nearly 0.4 eV on ZnS, ZnTe and CdTe. The difference between two contacts on one III–V crystal was worse than predicting none, and so was that between two nitrides or other such compounds on Si or Ge. On Ge, counting a later comparison, six of the seven contacts that were calculated under 0.35 eV measure 0.49 to 0.60. The ordered alloys, InAs, GaSb, AlSb, AlP, BP, BAs, BeTe, CdSe, the polar faces of CdS, compound contacts on any of these but Si and Ge, hole barriers, interface energies and the effect of changing the face are unchecked.", "properties": {"electron barrier": {"bar": "missed, with an error in a change of 0.42 eV, against a bar of 0.40 and 1.50 for predicting no change, once two partly finished cases are counted", "least_change_taken_as_resolved": "0.45 eV"}}, "failed": {"a barrier's change between two contacts on one III–V crystal": "an error in a change of 0.22 eV, against a bar of 0.40 and 0.17 for predicting no change", "a barrier's change between two nitrides or other such compounds on Si or Ge": "an error in a change of 0.36 eV, against a bar of 0.40 and 0.26 for predicting no change"}}, "known_limit": "Where our DFT code holds a lanthanide's 4f shell in the core, it uses pslibrary's PAW files with an added f projector. That projector was set by agreement with VASP, so a repeat in VASP isn't wholly independent.", "notes": ["the 4f electrons of Gd are held in the core, as for a trivalent atom", "every interface is clean and at 0 K; the search lets the outer 3 to 4 Å of each crystal mix, which for a reactive metal can take up most or all of the contact, as that may be only 11 Å thick", "the search is short and can miss the lowest arrangement, and the barriers have no image lowering or band bending", "the k-mesh is shifted to leave out the zone's centre, so states at a band's very edge aren't sampled; a negative barrier means that the Fermi level lies in the band, and its size is rough", "VASP supplied the band edges' small steps from the k-mesh to the true extrema, and the spin–orbit shift", "the learned potential was given Y in place of Gd", "the two mixed elements' chemical potentials differ as the energies of formation of CdSe and CdTe do, or as nearly as the contact allows", "Cd₂SeTe is an ordered crystal, which stands for the alloy with equal parts", "a parent compound's calculated gap is 0.2 to 0.4 eV too narrow, so this crystal's is probably narrower than the real alloy's"], "caution": "Some of these results are doubtful; see the notes after them.", "electron_barrier_eV": -0.07, "hole_barrier_eV": 1.16, "hse06_band_gap_eV": 1.1, "interface_energy_J_per_m2": -3.03, "interface_energy_with_no_reservoir_J_per_m2": -2.61, "values_are": "means over the cells", "cells_without_a_result": 0, "barrier_standard_error_eV": 0.1, "barrier_standard_error_is": "from the 0.14 eV by which such a contact's cells usually scatter", "chemical_potentials_against_the_elements_eV": {"Cd": -0.55, "Se": -0.95, "Te": -0.55, "Gd": 0.0}, "cells": [{"contact_face": "(0001)", "contact_strains_percent": [4.1, 0.1], "area_angstrom2": 60.8, "formula": "Cd24Gd25Se18Te12", "electron_barrier_eV": -0.17, "hole_barrier_eV": 1.26, "interface_energy_J_per_m2": -3.13, "depth_of_the_deepest_atom_whose_bonding_differs_from_the_bulks_angstrom": 3.6, "k_mesh": [4, 4, 1], "largest_force_eV_per_angstrom": 0.075, "relaxation_settled": true, "thickest_mixed_layer_angstrom": 4.6, "contact_atoms": 25, "contact_atoms_over_3.6_angstrom_from_the_semiconductors": 5, "structure_from_the_learned_potential": {"lattice_angstrom": [[4.5, 4.501, 0.0], [-9.0, 4.501, 0.0], [2.046, 0.711, 39.485]], "species": ["Gd", "Gd", "Gd", "Gd", "Gd", "Se", "Se", "Se", "Se", "Cd", "Gd", "Gd", "Gd", "Gd", "Te", "Gd", "Cd", "Te", "Cd", "Te", "Cd", "Cd", "Cd", "Se", "Se", "Se", "Cd", "Cd", "Cd", "Te", "Te", "Te", "Cd", "Cd", "Cd", "Se", "Se", "Se", "Cd", "Cd", "Cd", "Te", "Te", "Te", "Cd", "Cd", "Cd", "Se", "Se", "Se", "Cd", "Cd", "Cd", "Te", "Te", "Te", "Gd", "Cd", "Cd", "Cd", "Se", "Gd", "Gd", "Gd", "Gd", "Se", "Se", "Se", "Se", "Gd", "Gd", "Gd", "Gd", "Gd", "Gd", "Gd", "Gd", "Gd", "Gd"], "cartesian_positions_angstrom": [[-7.953, 4.178, -17.562], [1.923, 3.213, -17.608], [-4.394, 4.958, -17.578], [-0.822, 5.986, -17.568], [-1.715, 2.287, -17.483], [-4.985, 7.044, -15.787], [-2.266, 4.416, -15.659], [1.236, 5.178, -15.64], [0.419, 1.87, -15.55], [-6.351, 4.742, -14.649], [-4.051, 2.919, -14.148], [3.534, 4.586, -14.049], [-2.973, 6.475, -13.871], [-0.389, 3.887, -13.448], [-2.53, 1.442, -12.027], [-6.391, 5.06, -11.313], [-3.194, 4.464, -11.54], [-4.472, 7.584, -11.477], [-0.999, 6.462, -11.411], [0.64, 2.722, -10.776], [-4.486, 3.509, -9.18], [-0.205, 0.49, -9.224], [-0.081, 5.104, -9.051], [-6.773, 4.56, -8.028], [2.232, 4.534, -7.75], [-2.368, 4.444, -7.776], [-2.25, 6.751, -6.324], [-6.75, 6.751, -6.324], [-2.25, 2.25, -6.324], [0.0, 6.751, -4.631], [-4.5, 6.751, -4.631], [0.0, 2.25, -4.631], [-4.5, 4.501, -2.94], [0.0, 0.0, -2.94], [0.0, 4.501, -2.94], [-6.75, 4.501, -1.47], [2.25, 4.501, -1.47], [-2.25, 4.501, -1.47], [-2.25, 6.751, 0.0], [-6.75, 6.751, 0.0], [-2.25, 2.25, 0.0], [0.0, 6.751, 1.693], [-4.5, 6.751, 1.693], [0.0, 2.25, 1.693], [-4.5, 4.501, 3.384], [0.0, 0.0, 3.384], [0.0, 4.501, 3.384], [-6.75, 4.501, 4.854], [2.25, 4.501, 4.854], [-2.25, 4.501, 4.854], [-2.25, 6.751, 6.324], [-6.75, 6.751, 6.324], [-2.25, 2.25, 6.324], [0.03, 6.972, 8.009], [-4.478, 6.846, 8.103], [-0.059, 2.648, 8.087], [-6.777, 6.809, 9.884], [-3.548, 4.57, 9.997], [0.309, 5.153, 10.162], [-1.099, 0.981, 10.285], [-6.944, 4.176, 10.656], [-0.715, 7.417, 12.396], [-1.528, 3.687, 12.402], [1.94, 4.566, 12.746], [-8.155, 5.255, 12.904], [-2.326, 5.874, 14.098], [-3.16, 2.283, 14.283], [-5.784, 4.985, 14.29], [0.38, 3.054, 14.43], [-0.23, 5.232, 16.099], [-6.429, 7.028, 16.145], [-2.865, 7.89, 16.12], [-3.739, 4.329, 16.142], [-1.111, 1.487, 16.214], [-0.822, 7.288, 19.023], [-1.691, 3.63, 19.035], [-7.97, 5.477, 19.062], [-4.38, 6.367, 19.026], [1.854, 4.565, 19.083]]}, "structure_relaxed_in_r2scan": {"lattice_angstrom": [[4.5, 4.501, 0.0], [-9.0, 4.501, 0.0], [2.031, 0.692, 39.601]], "species": ["Gd", "Gd", "Gd", "Gd", "Gd", "Se", "Se", "Se", "Se", "Cd", "Gd", "Gd", "Gd", "Gd", "Te", "Gd", "Cd", "Te", "Cd", "Te", "Cd", "Cd", "Cd", "Se", "Se", "Se", "Cd", "Cd", "Cd", "Te", "Te", "Te", "Cd", "Cd", "Cd", "Se", "Se", "Se", "Cd", "Cd", "Cd", "Te", "Te", "Te", "Cd", "Cd", "Cd", "Se", "Se", "Se", "Cd", "Cd", "Cd", "Te", "Te", "Te", "Gd", "Cd", "Cd", "Cd", "Se", "Gd", "Gd", "Gd", "Gd", "Se", "Se", "Se", "Se", "Gd", "Gd", "Gd", "Gd", "Gd", "Gd", "Gd", "Gd", "Gd", "Gd"], "cartesian_positions_angstrom": [[-7.897, 4.191, -17.63], [1.919, 3.252, -17.666], [-4.351, 4.988, -17.643], [-0.806, 6.011, -17.624], [-1.662, 2.315, -17.56], [-4.987, 7.077, -15.836], [-2.252, 4.438, -15.67], [1.263, 5.228, -15.659], [0.451, 1.861, -15.538], [-6.327, 4.723, -14.688], [-4.007, 2.94, -14.066], [3.514, 4.596, -14.054], [-3.024, 6.439, -13.887], [-0.352, 3.871, -13.486], [-2.568, 1.396, -11.944], [-6.365, 5.072, -11.481], [-3.143, 4.468, -11.496], [-4.414, 7.537, -11.386], [-0.986, 6.466, -11.381], [0.618, 2.688, -10.747], [-4.527, 3.536, -9.158], [-0.17, 0.441, -9.171], [-0.116, 5.09, -9.068], [-6.808, 4.537, -7.904], [2.206, 4.533, -7.733], [-2.407, 4.438, -7.747], [-2.25, 6.751, -6.324], [-6.75, 6.751, -6.324], [-2.25, 2.25, -6.324], [0.0, 6.751, -4.631], [-4.5, 6.751, -4.631], [0.0, 2.25, -4.631], [-4.5, 4.501, -2.94], [0.0, 0.0, -2.94], [0.0, 4.501, -2.94], [-6.75, 4.501, -1.47], [2.25, 4.501, -1.47], [-2.25, 4.501, -1.47], [-2.25, 6.751, 0.0], [-6.75, 6.751, 0.0], [-2.25, 2.25, 0.0], [0.0, 6.751, 1.693], [-4.5, 6.751, 1.693], [0.0, 2.25, 1.693], [-4.5, 4.501, 3.384], [0.0, 0.0, 3.384], [0.0, 4.501, 3.384], [-6.75, 4.501, 4.854], [2.25, 4.501, 4.854], [-2.25, 4.501, 4.854], [-2.25, 6.751, 6.324], [-6.75, 6.751, 6.324], [-2.25, 2.25, 6.324], [0.026, 7.0, 7.975], [-4.483, 6.884, 8.07], [-0.073, 2.65, 8.056], [-6.801, 6.83, 9.856], [-3.584, 4.569, 10.017], [0.382, 5.233, 10.19], [-1.057, 0.932, 10.282], [-6.895, 4.18, 10.626], [-0.719, 7.459, 12.475], [-1.51, 3.664, 12.447], [1.958, 4.536, 12.782], [-8.157, 5.226, 12.905], [-2.326, 5.875, 14.12], [-3.159, 2.265, 14.296], [-5.771, 5.037, 14.279], [0.391, 3.03, 14.447], [-0.219, 5.228, 16.148], [-6.417, 7.042, 16.224], [-2.869, 7.902, 16.164], [-3.75, 4.332, 16.161], [-1.109, 1.474, 16.252], [-0.822, 7.263, 19.097], [-1.695, 3.62, 19.091], [-7.938, 5.487, 19.085], [-4.374, 6.376, 19.064], [1.856, 4.589, 19.153]]}}, {"contact_face": "(0001)", "contact_strains_percent": [0.1, -3.6], "area_angstrom2": 101.3, "formula": "Cd45Gd41Se29Te25", "electron_barrier_eV": 0.03, "hole_barrier_eV": 1.07, "interface_energy_J_per_m2": -2.94, "rough_electron_barriers_at_the_semiconductors_upper_and_lower_faces_from_the_field_in_its_middle_eV": [-0.12, 0.18], "depth_of_the_deepest_atom_whose_bonding_differs_from_the_bulks_angstrom": 3.8, "k_mesh": [4, 2, 1], "largest_force_eV_per_angstrom": 0.079, "relaxation_settled": true, "thickest_mixed_layer_angstrom": 5.4, "contact_atoms": 41, "contact_atoms_over_3.6_angstrom_from_the_semiconductors": 7, "structure_from_the_learned_potential": {"lattice_angstrom": [[4.5, 4.501, 0.0], [-13.501, 9.002, 0.0], [1.256, 1.425, 42.254]], "species": ["Gd", "Gd", "Gd", "Gd", "Gd", "Gd", "Gd", "Gd", "Gd", "Se", "Se", "Se", "Se", "Se", "Cd", "Gd", "Gd", "Gd", "Gd", "Gd", "Gd", "Gd", "Se", "Se", "Te", "Te", "Cd", "Gd", "Te", "Gd", "Cd", "Cd", "Te", "Te", "Cd", "Cd", "Cd", "Cd", "Cd", "Cd", "Se", "Se", "Se", "Se", "Se", "Cd", "Cd", "Cd", "Cd", "Cd", "Te", "Te", "Te", "Te", "Te", "Cd", "Cd", "Cd", "Cd", "Cd", "Se", "Se", "Se", "Se", "Se", "Cd", "Cd", "Cd", "Cd", "Cd", "Te", "Te", "Te", "Te", "Te", "Cd", "Cd", "Cd", "Cd", "Cd", "Se", "Se", "Se", "Se", "Se", "Cd", "Cd", "Cd", "Cd", "Cd", "Te", "Te", "Te", "Te", "Te", "Cd", "Cd", "Cd", "Cd", "Cd", "Cd", "Cd", "Se", "Se", "Cd", "Se", "Cd", "Se", "Gd", "Se", "Gd", "Gd", "Gd", "Gd", "Gd", "Se", "Te", "Te", "Te", "Te", "Te", "Cd", "Gd", "Gd", "Gd", "Gd", "Gd", "Gd", "Gd", "Gd", "Se", "Gd", "Gd", "Gd", "Gd", "Gd", "Gd", "Gd", "Gd", "Gd"], "cartesian_positions_angstrom": [[-3.625, 7.312, -19.799], [-9.33, 8.623, -19.165], [-6.039, 9.528, -18.975], [-8.291, 12.268, -18.948], [2.567, 5.858, -18.929], [-4.085, 4.093, -18.49], [-0.927, 5.174, -18.925], [-7.05, 5.989, -18.508], [1.705, 2.347, -18.586], [-11.173, 9.119, -16.976], [-7.528, 8.246, -16.787], [3.317, 4.012, -16.799], [0.387, 6.387, -16.723], [-5.284, 5.37, -16.166], [-0.978, 3.18, -16.605], [-10.0, 6.691, -16.04], [-2.692, 7.245, -16.327], [-9.008, 10.529, -15.863], [1.259, 4.357, -14.81], [-3.636, 3.707, -14.521], [-6.644, 7.081, -14.278], [-12.72, 9.406, -14.6], [-4.336, 9.061, -14.435], [-1.562, 1.914, -13.828], [-1.522, 6.026, -13.729], [-9.517, 8.53, -13.565], [-10.267, 11.598, -13.194], [-6.781, 10.593, -12.692], [-5.172, 5.108, -12.256], [-3.476, 7.924, -11.975], [0.783, 2.426, -11.683], [-6.583, 7.804, -11.132], [-8.826, 11.504, -10.695], [-8.981, 6.258, -10.616], [-1.264, 6.483, -10.122], [-0.056, 0.672, -9.358], [-4.455, 5.629, -9.229], [-9.099, 9.062, -9.2], [0.006, 3.678, -9.244], [-4.472, 8.417, -8.922], [-11.33, 9.018, -7.828], [-6.572, 4.517, -7.816], [-6.842, 8.99, -7.747], [2.22, 4.531, -7.88], [-2.284, 4.483, -7.904], [-6.75, 11.252, -6.324], [-2.25, 6.751, -6.324], [-6.75, 6.751, -6.324], [-11.251, 11.252, -6.324], [-2.25, 2.25, -6.324], [-9.0, 6.751, -4.631], [0.0, 6.751, -4.631], [-4.5, 6.751, -4.631], [-9.0, 11.252, -4.631], [0.0, 2.25, -4.631], [-9.0, 9.002, -2.94], [-4.5, 4.501, -2.94], [-4.5, 9.002, -2.94], [0.0, 0.0, -2.94], [0.0, 4.501, -2.94], [-11.251, 9.002, -1.47], [-6.75, 4.501, -1.47], [-6.75, 9.002, -1.47], [2.25, 4.501, -1.47], [-2.25, 4.501, -1.47], [-6.75, 11.252, 0.0], [-2.25, 6.751, 0.0], [-6.75, 6.751, 0.0], [-11.251, 11.252, 0.0], [-2.25, 2.25, 0.0], [-9.0, 6.751, 1.693], [0.0, 6.751, 1.693], [-4.5, 6.751, 1.693], [-9.0, 11.252, 1.693], [0.0, 2.25, 1.693], [-9.0, 9.002, 3.384], [-4.5, 4.501, 3.384], [-4.5, 9.002, 3.384], [0.0, 0.0, 3.384], [0.0, 4.501, 3.384], [-11.251, 9.002, 4.854], [-6.75, 4.501, 4.854], [-6.75, 9.002, 4.854], [2.25, 4.501, 4.854], [-2.25, 4.501, 4.854], [-6.75, 11.252, 6.324], [-2.25, 6.751, 6.324], [-6.75, 6.751, 6.324], [-11.251, 11.252, 6.324], [-2.25, 2.25, 6.324], [-8.981, 6.555, 8.055], [-0.042, 6.89, 8.155], [-4.523, 6.628, 8.084], [-8.992, 11.051, 7.941], [-0.014, 2.365, 8.078], [-0.913, 4.654, 9.598], [-3.781, 8.757, 9.747], [-13.654, 8.9, 9.428], [-8.408, 8.792, 9.672], [-5.384, 4.572, 10.024], [-6.348, 10.183, 11.002], [2.112, 4.223, 10.928], [-11.154, 8.365, 10.854], [-2.898, 5.192, 11.32], [-7.535, 5.692, 12.105], [0.016, 2.512, 12.04], [-5.283, 7.869, 12.22], [0.481, 5.931, 12.399], [-9.084, 8.451, 12.847], [-10.092, 11.151, 12.95], [-12.945, 8.92, 12.872], [-2.316, 3.316, 13.274], [-2.105, 7.246, 13.167], [1.259, 3.684, 14.337], [-6.16, 6.578, 14.854], [-7.852, 8.653, 15.36], [-11.236, 7.564, 15.006], [-4.588, 4.106, 15.248], [-1.046, 1.163, 15.426], [-3.782, 8.614, 15.602], [-1.152, 5.138, 15.436], [-9.686, 11.04, 15.579], [-9.071, 6.799, 17.167], [0.676, 6.482, 17.452], [-7.843, 10.074, 17.84], [-1.972, 8.91, 18.125], [-3.308, 5.819, 17.506], [-0.492, 3.164, 17.843], [2.956, 3.789, 17.92], [-11.685, 9.466, 17.45], [-6.102, 7.202, 18.106], [-11.119, 7.412, 20.307], [-7.8, 7.624, 20.475], [-0.044, 0.856, 20.537], [-10.094, 10.737, 20.514], [-2.7, 3.358, 20.447], [1.073, 4.379, 20.682], [-4.72, 5.939, 20.739], [-1.417, 6.484, 20.281], [-4.891, 9.114, 20.099]]}, "structure_relaxed_in_r2scan": {"lattice_angstrom": [[4.5, 4.501, 0.0], [-13.501, 9.002, 0.0], [1.247, 1.439, 42.375]], "species": ["Gd", "Gd", "Gd", "Gd", "Gd", "Gd", "Gd", "Gd", "Gd", "Se", "Se", "Se", "Se", "Se", "Cd", "Gd", "Gd", "Gd", "Gd", "Gd", "Gd", "Gd", "Se", "Se", "Te", "Te", "Cd", "Gd", "Te", "Gd", "Cd", "Cd", "Te", "Te", "Cd", "Cd", "Cd", "Cd", "Cd", "Cd", "Se", "Se", "Se", "Se", "Se", "Cd", "Cd", "Cd", "Cd", "Cd", "Te", "Te", "Te", "Te", "Te", "Cd", "Cd", "Cd", "Cd", "Cd", "Se", "Se", "Se", "Se", "Se", "Cd", "Cd", "Cd", "Cd", "Cd", "Te", "Te", "Te", "Te", "Te", "Cd", "Cd", "Cd", "Cd", "Cd", "Se", "Se", "Se", "Se", "Se", "Cd", "Cd", "Cd", "Cd", "Cd", "Te", "Te", "Te", "Te", "Te", "Cd", "Cd", "Cd", "Cd", "Cd", "Cd", "Cd", "Se", "Se", "Cd", "Se", "Cd", "Se", "Gd", "Se", "Gd", "Gd", "Gd", "Gd", "Gd", "Se", "Te", "Te", "Te", "Te", "Te", "Cd", "Gd", "Gd", "Gd", "Gd", "Gd", "Gd", "Gd", "Gd", "Se", "Gd", "Gd", "Gd", "Gd", "Gd", "Gd", "Gd", "Gd", "Gd"], "cartesian_positions_angstrom": [[-3.579, 7.429, -19.753], [-9.381, 8.574, -19.236], [-6.09, 9.592, -19.032], [-8.295, 12.275, -18.957], [2.596, 5.87, -18.917], [-4.064, 4.118, -18.522], [-0.926, 5.216, -18.929], [-7.022, 6.054, -18.536], [1.679, 2.333, -18.599], [-11.193, 9.076, -16.959], [-7.552, 8.269, -16.778], [3.237, 3.962, -16.751], [0.376, 6.396, -16.709], [-5.325, 5.386, -16.133], [-1.102, 3.234, -16.578], [-10.023, 6.586, -16.079], [-2.775, 7.324, -16.325], [-9.07, 10.505, -15.84], [1.188, 4.373, -14.728], [-3.71, 3.706, -14.473], [-6.751, 6.996, -14.189], [-12.841, 9.448, -14.662], [-4.418, 8.989, -14.398], [-1.595, 1.956, -13.765], [-1.562, 6.043, -13.777], [-9.553, 8.515, -13.57], [-10.328, 11.586, -13.102], [-6.752, 10.572, -12.652], [-5.172, 5.094, -12.173], [-3.443, 7.938, -11.906], [0.658, 2.647, -11.682], [-6.474, 7.822, -10.958], [-8.829, 11.439, -10.667], [-8.885, 6.259, -10.654], [-1.244, 6.08, -10.578], [-0.016, 0.786, -9.507], [-4.319, 5.667, -9.22], [-9.128, 9.059, -9.129], [0.159, 4.03, -9.32], [-4.416, 8.488, -8.837], [-11.355, 9.003, -7.798], [-6.507, 4.527, -7.796], [-6.83, 8.995, -7.727], [2.341, 4.513, -7.824], [-2.262, 4.486, -7.838], [-6.75, 11.252, -6.324], [-2.25, 6.751, -6.324], [-6.75, 6.751, -6.324], [-11.251, 11.252, -6.324], [-2.25, 2.25, -6.324], [-9.0, 6.751, -4.631], [0.0, 6.751, -4.631], [-4.5, 6.751, -4.631], [-9.0, 11.252, -4.631], [0.0, 2.25, -4.631], [-9.0, 9.002, -2.94], [-4.5, 4.501, -2.94], [-4.5, 9.002, -2.94], [0.0, 0.0, -2.94], [0.0, 4.501, -2.94], [-11.251, 9.002, -1.47], [-6.75, 4.501, -1.47], [-6.75, 9.002, -1.47], [2.25, 4.501, -1.47], [-2.25, 4.501, -1.47], [-6.75, 11.252, 0.0], [-2.25, 6.751, 0.0], [-6.75, 6.751, 0.0], [-11.251, 11.252, 0.0], [-2.25, 2.25, 0.0], [-9.0, 6.751, 1.693], [0.0, 6.751, 1.693], [-4.5, 6.751, 1.693], [-9.0, 11.252, 1.693], [0.0, 2.25, 1.693], [-9.0, 9.002, 3.384], [-4.5, 4.501, 3.384], [-4.5, 9.002, 3.384], [0.0, 0.0, 3.384], [0.0, 4.501, 3.384], [-11.251, 9.002, 4.854], [-6.75, 4.501, 4.854], [-6.75, 9.002, 4.854], [2.25, 4.501, 4.854], [-2.25, 4.501, 4.854], [-6.75, 11.252, 6.324], [-2.25, 6.751, 6.324], [-6.75, 6.751, 6.324], [-11.251, 11.252, 6.324], [-2.25, 2.25, 6.324], [-8.977, 6.596, 7.993], [-0.036, 6.904, 8.137], [-4.524, 6.651, 8.055], [-9.006, 11.137, 7.904], [-0.013, 2.428, 8.078], [-0.949, 4.709, 9.625], [-3.843, 8.815, 9.743], [-13.636, 8.972, 9.447], [-8.554, 8.883, 9.596], [-5.382, 4.586, 10.026], [-6.443, 10.103, 11.012], [2.078, 4.074, 10.844], [-11.139, 8.292, 10.801], [-2.932, 5.175, 11.348], [-7.358, 5.598, 12.096], [-0.002, 2.47, 11.99], [-5.165, 8.001, 12.333], [0.501, 5.871, 12.388], [-8.943, 8.483, 12.796], [-10.098, 11.121, 12.999], [-12.854, 8.899, 12.891], [-2.319, 3.284, 13.316], [-2.063, 7.226, 13.229], [1.292, 3.67, 14.32], [-6.129, 6.611, 14.822], [-7.867, 8.648, 15.432], [-11.131, 7.5, 14.903], [-4.593, 4.116, 15.341], [-0.96, 1.091, 15.469], [-3.788, 8.554, 15.644], [-1.09, 5.085, 15.527], [-9.587, 11.104, 15.658], [-9.093, 6.729, 17.164], [0.622, 6.507, 17.606], [-7.792, 9.988, 17.948], [-2.025, 8.9, 18.185], [-3.261, 5.816, 17.594], [-0.425, 3.077, 17.899], [2.945, 3.759, 18.014], [-11.722, 9.414, 17.37], [-6.1, 7.214, 18.183], [-11.15, 7.421, 20.35], [-7.807, 7.514, 20.522], [-0.046, 0.854, 20.607], [-10.14, 10.709, 20.598], [-2.599, 3.406, 20.532], [1.022, 4.439, 20.788], [-4.728, 5.868, 20.726], [-1.467, 6.621, 20.431], [-4.861, 9.02, 20.302]]}}], "notes_on_the_results": {"notes": ["in cells 1 and 2 the two interfaces together are rich in the semiconductor's anions, as the search could choose among a face's endings and add atoms; a real contact with fewer to draw on could have another barrier", "at electron barriers under 0.14 eV the Fermi level is inside r²SCAN's own conduction band, whose electrons may hold the barrier up", "in all of its cells the two crystals have mixed, so the interface isn't abrupt: the barrier there is that of the mixed layer found, and not of the contact's own crystal and face, and the interface energy includes the heat of that reaction, as far as this thin cell and short search let it go", "the search could add or remove atoms at the chemical potentials given, as if from a reservoir, and the interface energy includes what that gained; had the two crystals been their only source, with pure elements left over or the alloy's proportions shifted, the same cells would give −2.61 J/m², or less if those elements reacted in turn", "along (001) this ordered alloy is a stack of pure planes, and the search tried only three of each face's four endings, so which parent compound's layer meets the contact, and a surplus of up to a plane, may come from that limit or from only a slight preference"]}, "run_times": ["structure search with the learned potential PET-MAD, 2 runs (79 to 140 atoms): 884 to 1,061 s each on 16 vCPUs (AMD EPYC, Intel Xeon).", "r²SCAN relaxation in our DFT code, 2 runs (79 to 140 atoms): 281 to 3,596 s each on 16 vCPUs (AMD EPYC).", "r²SCAN single point in our DFT code (79 atoms): 995 s on 16 vCPUs (AMD EPYC).", "r²SCAN single point in our DFT code (140 atoms): 719 s on 60 vCPUs (Intel Xeon)."]}